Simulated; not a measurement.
{"formula": "Ni(BF4)F", "space_group": "C2/c", "property": "relaxed structure and formation energy", "method": {"name": "r²SCAN+U (U = 2.4 eV on Ni)", "program": "dft", "known_error": "On oxides and halides with a U in our tests, it missed measured formation enthalpies by 0.03 eV per atom and volumes by 1% on average. Its competing phases and elements may have used any of our builds. Put on one zero, their energies agreed within 0.13 meV per atom in nine of ten, but about one magnetic run in fifty ended in another state."}, "notes": ["A learned potential took the relaxation's first steps, and DFT finished it. No distortion of lower symmetry was looked for, except any that an order of spins or orbitals brings, so the crystal may be unstable against one.", "The hull is built from a list of measured and predicted phases of these elements, in the same method. Most of those were relaxed by a learned potential and then loosely by DFT, which in a few left the potential's cell as it was.", "The energies of the metals with a U, and of O₂, F₂ and Cl₂, each have a shift that is fitted to measured formation enthalpies.", "In our tests on fluorides of Cr and Co, the method favoured the metal's higher valence by about 0.2 eV per metal atom, which bears on the energy above the hull.", "A label such as F1 counts that element's sites, in the structure's order.", "The formation energy is relative to Ni's fitted energy, α-rhombohedral B and F₂'s fitted energy.", "Our list of phases has no other structure of this formula, so none was compared.", "In our tests on five chlorides and bromides, the gap in r²SCAN with a U was up to 1.5 eV too narrow. We have tested no fluoride, whose gap may be several eV too narrow.", "r²SCAN+U can choose the wrong magnetic order, or give one to a crystal that really has none."], "values": {"formation_energy_eV_per_atom": -2.718, "energy_above_hull_meV_per_atom": 0, "band_gap_eV": 4.55, "gap_is_direct": true, "least_direct_gap_eV": 4.55, "density_g_per_cm3": 3.37, "volume_Å3_per_atom": 11.57, "magnetic_order": "antiferromagnetic", "kind_of_order_is_decided_in_this_method": true, "net_moment_μB_per_formula_unit": 0.0, "dimensions_of_bonding": 3, "is_polar": false, "nearest_neighbours_Å": {"B–F": 1.4, "Ni–F": 1.9}, "neighbours": {"Ni": "6 F (2 at 1.90, 2 at 2.07 and 2 at 2.08 Å) [NiF₆ octahedron]", "B": "4 F (2 at 1.40 and 2 at 1.41 Å)", "F1": "2 Ni at 1.90 Å (142° apart)", "F2": "1 B at 1.41 Å and 1 Ni at 2.08 Å (B–F–Ni 143°)", "F3": "1 B at 1.40 Å and 1 Ni at 2.07 Å (B–F–Ni 142°)"}, "shortest_distances_of_other_pairs_Å": {"Ni–Ni": 3.6}, "lowest_mixture_of_other_formulas": [{"formula": "BF3", "space_group": "P2_1/c", "share_of_atoms": 0.571, "formation_energy_eV_per_atom": -3.014, "structure_is_from": "the Materials Project"}, {"formula": "NiF2", "space_group": "P4_2/mnm", "share_of_atoms": 0.429, "formation_energy_eV_per_atom": -2.309, "structure_is_from": "the Materials Project"}], "energy_above_that_mixture_meV_per_atom": -7}, "structure": {"cell": {"a": 7.348, "b": 7.046, "c": 7.194, "beta": 119.56}, "sites": [["Ni", "4a", 0, 0, 0], ["B", "4e", 0, 0.3945, 0.25], ["F", "4e", 0, 0.9109, 0.25], ["F", "8f", 0.0101, 0.2806, 0.4151], ["F", "8f", 0.177, 0.4895, 0.8315]], "relaxed_in": "r²SCAN+U (U = 2.4 eV on Ni)", "before_relaxation": {"source": "a calculated one from the Alexandria database", "space_group": "C2/c", "cell": {"a": 7.416, "b": 7.259, "c": 7.257, "beta": 119.13}, "sites": [["Ni", "4a", 0, 0, 0], ["B", "4e", 0, 0.3879, 0.25], ["F", "4e", 0, 0.9134, 0.25], ["F", "8f", 0.0013, 0.2762, 0.4113], ["F", "8f", 0.1765, 0.498, 0.8376]]}}, "notes_on_the_results": {"notes": ["Through its 6 F, Ni shares corners with 2 Ni (Ni–F–Ni 142°) and 4 B. Through its 4 F, B shares corners with 4 Ni.", "The relaxed crystal is itself among the listed phases, one from Alexandria.", "Occupations of the d shells' natural orbitals, out of 1 for each spin, with U = 2.4 eV on Ni: Ni, majority 1.00 × 4, 0.99 and minority 1.00 × 3, 0.12, 0.06.", "The band gap is direct, at the zone-boundary point k = (0, 1, 0). The valence bands are as high at Γ, to within 0.01 eV. Here k is in the reciprocal axes of the conventional cell."]}, "run_times": {"relaxation_and_ground_state": ["The learned potential PET-OMat, first guess at the structure, which DFT may not use (14 atoms): 8 s on 4 vCPUs (Intel Xeon).", "r²SCAN+U single point, 8 runs (14 atoms): from 5 s (60 k-points, light settings) to 12 s (75 k-points, spin-polarised) on 4 vCPUs (AMD EPYC), summing to 69 s.", "r²SCAN+U single point, 9 runs (spin-polarised): from 5 s (28 atoms, 32 k-points, light settings) to 25 s (14 atoms, 243 k-points) on 16 vCPUs (AMD EPYC), summing to 1.7 min.", "r²SCAN+U relaxation (14 atoms, 75 k-points, spin-polarised, 7 steps): 12 s on 16 vCPUs (AMD EPYC).", "r²SCAN+U single point with band energies, 2 runs (14 atoms, 243 k-points, spin-polarised): 25 s (bands at 54 k-points) and 27 s (bands at 185 k-points) on 16 vCPUs (AMD EPYC).", "Together these used 49 vCPU-minutes."]}}